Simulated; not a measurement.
{"series": "Adatoms on Cu(110) under 3% of biaxial tension", "what_changes": "the adatom", "about": "These values are gathered from the members' own records, and the series may have further members that aren't given here. A pair of members is compared in the methods that have both. The methods disagree on it if two put it in opposite orders, each by more than any stated margin, and it's otherwise too close to tell if one is within that margin. Signs are counted likewise. A percentage is null where the mean size is within the margin. Agreement between methods doesn't show that they're right.", "quantities": [{"quantity": "barrier for hopping, in the easiest direction, in eV", "methods_and_checks": ["Plane-wave PAW in the DFT code. Sites and paths were searched on a learned potential that was corrected to each member's first method, and were converged in every semilocal one, while any hybrid's values are single points. A barrier for hopping is the highest saddle on the lowest route that was found from the adatom's lowest site to a copy of it, less that site's energy. On flat faces, mostly of metals, r²SCAN+rVV10's barriers have a median error of 26% against 87 measurements, which misses our mark of 20%. No strained, capped, alloyed or partly covered metal was among them."], "members": [{"member": "Al", "note": "Its own record lists a doubt, and the adatom is only metastable on the surface. A rearranged structure has an adsorption energy of -4.42 eV in r²SCAN+rVV10.", "r²SCAN+rVV10": 0.162, "PBEsol": 0.169, "RPBE": 0.163}, {"member": "Ti", "note": "Its own record lists a doubt, and the adatom is only metastable on the surface. A rearranged structure has an adsorption energy of -4.40 eV in r²SCAN+rVV10.", "r²SCAN+rVV10": 0.189, "PBEsol": 0.103, "RPBE": 0.149}, {"member": "Mn", "note": "Its own record lists a doubt, and the adatom is only metastable on the surface. A rearranged structure has an adsorption energy of -3.38 eV in r²SCAN+rVV10.", "r²SCAN+rVV10": 0.115, "PBEsol": 0.136, "RPBE": 0.117}, {"member": "Co", "note": "Its own record lists a doubt, and the adatom is only metastable on the surface.", "r²SCAN+rVV10": 0.322, "PBEsol": 0.315, "RPBE": 0.28}, {"member": "Ni", "note": "Its own record lists a doubt, and the adatom is only metastable on the surface. A rearranged structure has an adsorption energy of -3.99 eV in r²SCAN+rVV10.", "r²SCAN+rVV10": 0.284, "PBEsol": 0.33, "RPBE": 0.275}, {"member": "Cu", "r²SCAN+rVV10": 0.27, "PBEsol": 0.28, "RPBE": 0.232}, {"member": "Mo", "note": "Its own record lists a doubt, and the adatom is only metastable on the surface. A rearranged structure has an adsorption energy of -3.58 eV in r²SCAN+rVV10.", "r²SCAN+rVV10": 0.144, "PBEsol": 0.177, "RPBE": 0.146}, {"member": "Ru", "note": "Its own record lists a doubt, and the adatom is only metastable on the surface. A rearranged structure has an adsorption energy of -4.72 eV in r²SCAN+rVV10.", "r²SCAN+rVV10": 0.44, "PBEsol": 0.402, "RPBE": 0.365}, {"member": "Ag", "r²SCAN+rVV10": 0.257, "PBEsol": 0.271, "RPBE": 0.214}, {"member": "Ir", "note": "Its own record lists a doubt, and the adatom is only metastable on the surface. A rearranged structure has an adsorption energy of -6.27 eV in r²SCAN+rVV10.", "r²SCAN+rVV10": 0.526, "PBEsol": 0.526, "RPBE": 0.463}, {"member": "Pt", "note": "Its own record lists a doubt, and the adatom is only metastable on the surface. A rearranged structure has an adsorption energy of -6.22 eV in r²SCAN+rVV10.", "r²SCAN+rVV10": 0.484, "PBEsol": 0.49, "RPBE": 0.426}, {"member": "Au", "r²SCAN+rVV10": 0.376, "PBEsol": 0.382, "RPBE": 0.307}], "agreement": {"margin": 0.02, "all methods": {"on_each_member's_sign": {"agree": 12, "disagree": 0}, "on_each_pair's_order": {"agree": 58, "disagree": 3, "too_close_to_tell": 5}}, "PBEsol against r²SCAN+rVV10": {"on_each_member's_sign": {"agree": 12, "disagree": 0}, "on_each_pair's_order": {"agree": 58, "disagree": 3, "too_close_to_tell": 5}, "mean_difference": 0.001, "mean_absolute_difference_as_percent_of_the_mean_size": 7.7, "mean_absolute_difference_in_changes_between_members_as_percent_of_their_mean_size": 22.2}, "RPBE against r²SCAN+rVV10": {"on_each_member's_sign": {"agree": 12, "disagree": 0}, "on_each_pair's_order": {"agree": 60, "disagree": 0, "too_close_to_tell": 6}, "mean_difference": -0.036, "mean_absolute_difference_as_percent_of_the_mean_size": 12.4, "mean_absolute_difference_in_changes_between_members_as_percent_of_their_mean_size": 20.6}}}, {"quantity": "barrier for hopping, in any other direction, in eV", "methods_and_checks": ["Plane-wave PAW in the DFT code. Sites and paths were searched on a learned potential that was corrected to each member's first method, and were converged in every semilocal one, while any hybrid's values are single points. A barrier for hopping is the highest saddle on the lowest route that was found from the adatom's lowest site to a copy of it, less that site's energy. On flat faces, mostly of metals, r²SCAN+rVV10's barriers have a median error of 26% against 87 measurements, which misses our mark of 20%. No strained, capped, alloyed or partly covered metal was among them."], "members": [{"member": "Al", "note": "Its own record lists a doubt, and the adatom is only metastable on the surface. A rearranged structure has an adsorption energy of -4.42 eV in r²SCAN+rVV10.", "r²SCAN+rVV10": 1.127, "PBEsol": 1.132, "RPBE": 0.964}, {"member": "Ti", "note": "Its own record lists a doubt, and the adatom is only metastable on the surface. A rearranged structure has an adsorption energy of -4.40 eV in r²SCAN+rVV10.", "r²SCAN+rVV10": 1.424, "PBEsol": 1.476, "RPBE": 1.325}, {"member": "Mn", "note": "Its own record lists a doubt, and the adatom is only metastable on the surface. A rearranged structure has an adsorption energy of -3.38 eV in r²SCAN+rVV10.", "r²SCAN+rVV10": 1.096, "PBEsol": 1.232, "RPBE": 1.006}, {"member": "Co", "note": "Its own record lists a doubt, and the adatom is only metastable on the surface.", "r²SCAN+rVV10": 1.411, "PBEsol": 1.566, "RPBE": 1.235}, {"member": "Ni", "note": "Its own record lists a doubt, and the adatom is only metastable on the surface. A rearranged structure has an adsorption energy of -3.99 eV in r²SCAN+rVV10.", "r²SCAN+rVV10": 1.403, "PBEsol": 1.561, "RPBE": 1.294}, {"member": "Cu", "r²SCAN+rVV10": 1.287, "PBEsol": 1.288, "RPBE": 1.011}, {"member": "Mo", "note": "Its own record lists a doubt, and the adatom is only metastable on the surface. A rearranged structure has an adsorption energy of -3.58 eV in r²SCAN+rVV10.", "r²SCAN+rVV10": 1.265, "PBEsol": 1.558, "RPBE": 1.209}, {"member": "Ru", "note": "Its own record lists a doubt, and the adatom is only metastable on the surface. A rearranged structure has an adsorption energy of -4.72 eV in r²SCAN+rVV10.", "r²SCAN+rVV10": 1.773, "PBEsol": 1.856, "RPBE": 1.546}, {"member": "Ag", "r²SCAN+rVV10": 1.035, "PBEsol": 1.058, "RPBE": 0.758}, {"member": "Ta", "note": "Its own record lists a doubt, and the adatom is only metastable on the surface. A rearranged structure has an adsorption energy of -6.36 eV in r²SCAN+rVV10.", "r²SCAN+rVV10": 1.988, "PBEsol": 1.958, "RPBE": 1.693}, {"member": "W", "note": "Its own record lists a doubt, and the adatom is only metastable on the surface. A rearranged structure has an adsorption energy of -5.07 eV in r²SCAN+rVV10.", "r²SCAN+rVV10": 1.711, "PBEsol": 1.965, "RPBE": 1.558}, {"member": "Ir", "note": "Its own record lists a doubt, and the adatom is only metastable on the surface. A rearranged structure has an adsorption energy of -6.27 eV in r²SCAN+rVV10.", "r²SCAN+rVV10": 2.107, "PBEsol": 2.101, "RPBE": 1.744}, {"member": "Pt", "note": "Its own record lists a doubt, and the adatom is only metastable on the surface. A rearranged structure has an adsorption energy of -6.22 eV in r²SCAN+rVV10.", "r²SCAN+rVV10": 1.893, "PBEsol": 1.889, "RPBE": 1.554}, {"member": "Au", "r²SCAN+rVV10": 1.183, "PBEsol": 1.209, "RPBE": 0.836}], "agreement": {"margin": 0.02, "all methods": {"on_each_member's_sign": {"agree": 14, "disagree": 0}, "on_each_pair's_order": {"agree": 76, "disagree": 9, "too_close_to_tell": 6}}, "PBEsol against r²SCAN+rVV10": {"on_each_member's_sign": {"agree": 14, "disagree": 0}, "on_each_pair's_order": {"agree": 79, "disagree": 7, "too_close_to_tell": 5}, "mean_difference": 0.0819, "mean_absolute_difference_as_percent_of_the_mean_size": 5.9, "mean_absolute_difference_in_changes_between_members_as_percent_of_their_mean_size": 27.9}, "RPBE against r²SCAN+rVV10": {"on_each_member's_sign": {"agree": 14, "disagree": 0}, "on_each_pair's_order": {"agree": 81, "disagree": 4, "too_close_to_tell": 6}, "mean_difference": -0.212, "mean_absolute_difference_as_percent_of_the_mean_size": 14.3, "mean_absolute_difference_in_changes_between_members_as_percent_of_their_mean_size": 30.2}}}, {"quantity": "barrier for exchange with a surface atom, in eV", "methods_and_checks": ["Plane-wave PAW in the DFT code. Sites and paths were searched on a learned potential that was corrected to each member's first method, and were converged in every semilocal one, while any hybrid's values are single points. In an exchange the adatom takes a surface atom's place, and that atom becomes the adatom. On flat faces, mostly of metals, r²SCAN+rVV10's barriers have a median error of 26% against 87 measurements, which misses our mark of 20%. No strained, capped, alloyed or partly covered metal was among them."], "members": [{"member": "Al", "note": "Its own record lists a doubt, and the adatom is only metastable on the surface. A rearranged structure has an adsorption energy of -4.42 eV in r²SCAN+rVV10.", "r²SCAN+rVV10": 0.194, "PBEsol": 0.192, "RPBE": 0.147}, {"member": "Ti", "note": "Its own record lists a doubt, and the adatom is only metastable on the surface. A rearranged structure has an adsorption energy of -4.40 eV in r²SCAN+rVV10.", "r²SCAN+rVV10": 0.309, "PBEsol": 0.149, "RPBE": 0.169}, {"member": "Mn", "note": "Its own record lists a doubt, and the adatom is only metastable on the surface. A rearranged structure has an adsorption energy of -3.38 eV in r²SCAN+rVV10.", "r²SCAN+rVV10": 0.263, "PBEsol": 0.243, "RPBE": 0.188}, {"member": "Co", "note": "Its own record lists a doubt, and the adatom is only metastable on the surface.", "r²SCAN+rVV10": 0.367, "PBEsol": 0.374, "RPBE": 0.307}, {"member": "Ni", "note": "Its own record lists a doubt, and the adatom is only metastable on the surface. A rearranged structure has an adsorption energy of -3.99 eV in r²SCAN+rVV10.", "r²SCAN+rVV10": 0.373, "PBEsol": 0.38, "RPBE": 0.314}, {"member": "Cu", "r²SCAN+rVV10": 0.398, "PBEsol": 0.405, "RPBE": 0.337}, {"member": "Mo", "note": "Its own record lists a doubt, and the adatom is only metastable on the surface. A rearranged structure has an adsorption energy of -3.58 eV in r²SCAN+rVV10.", "r²SCAN+rVV10": 0.245, "PBEsol": 0.181, "RPBE": 0.17}, {"member": "Ru", "note": "Its own record lists a doubt, and the adatom is only metastable on the surface. A rearranged structure has an adsorption energy of -4.72 eV in r²SCAN+rVV10.", "r²SCAN+rVV10": 0.431, "PBEsol": 0.356, "RPBE": 0.327}, {"member": "Ag", "r²SCAN+rVV10": 0.495, "PBEsol": 0.501, "RPBE": 0.442}, {"member": "Ta", "note": "Its own record lists a doubt, and the adatom is only metastable on the surface. A rearranged structure has an adsorption energy of -6.36 eV in r²SCAN+rVV10.", "r²SCAN+rVV10": 0.141, "PBEsol": 0.074, "RPBE": 0.074}, {"member": "W", "note": "Its own record lists a doubt, and the adatom is only metastable on the surface. A rearranged structure has an adsorption energy of -5.07 eV in r²SCAN+rVV10.", "r²SCAN+rVV10": 0.124, "PBEsol": 0.125, "RPBE": 0.094}, {"member": "Ir", "note": "Its own record lists a doubt, and the adatom is only metastable on the surface. A rearranged structure has an adsorption energy of -6.27 eV in r²SCAN+rVV10.", "r²SCAN+rVV10": 0.337, "PBEsol": 0.334, "RPBE": 0.292}, {"member": "Pt", "note": "Its own record lists a doubt, and the adatom is only metastable on the surface. A rearranged structure has an adsorption energy of -6.22 eV in r²SCAN+rVV10.", "r²SCAN+rVV10": 0.382, "PBEsol": 0.388, "RPBE": 0.343}, {"member": "Au", "r²SCAN+rVV10": 0.409, "PBEsol": 0.417, "RPBE": 0.37}], "agreement": {"margin": 0.02, "all methods": {"on_each_member's_sign": {"agree": 14, "disagree": 0}, "on_each_pair's_order": {"agree": 74, "disagree": 7, "too_close_to_tell": 10}}, "PBEsol against r²SCAN+rVV10": {"on_each_member's_sign": {"agree": 14, "disagree": 0}, "on_each_pair's_order": {"agree": 75, "disagree": 7, "too_close_to_tell": 9}, "mean_difference": -0.0249, "mean_absolute_difference_as_percent_of_the_mean_size": 9.7, "mean_absolute_difference_in_changes_between_members_as_percent_of_their_mean_size": 37.3}, "RPBE against r²SCAN+rVV10": {"on_each_member's_sign": {"agree": 14, "disagree": 0}, "on_each_pair's_order": {"agree": 76, "disagree": 1, "too_close_to_tell": 14}, "mean_difference": -0.0639, "mean_absolute_difference_as_percent_of_the_mean_size": 20.0, "mean_absolute_difference_in_changes_between_members_as_percent_of_their_mean_size": 23.7}}}, {"quantity": "adsorption energy, in eV", "methods_and_checks": ["Plane-wave PAW in the DFT code. Sites and paths were searched on a learned potential that was corrected to each member's first method, and were converged in every semilocal one, while any hybrid's values are single points. An adsorption energy is from the clean slab and the free atom, and is negative where the atom binds. Against 26 measured adsorption energies of metal atoms, nearly all on metals, r²SCAN+rVV10's median error is 26% (0.53 eV; always guessing the measured median gives 15%), and it binds too strongly in 21. That misses our mark of 10%."], "members": [{"member": "Al", "note": "Its own record lists a doubt, and the adatom is only metastable on the surface. A rearranged structure has an adsorption energy of -4.42 eV in r²SCAN+rVV10.", "r²SCAN+rVV10": -4.108, "PBEsol": -4.188, "RPBE": -3.348}, {"member": "Ti", "note": "Its own record lists a doubt, and the adatom is only metastable on the surface. A rearranged structure has an adsorption energy of -4.40 eV in r²SCAN+rVV10.", "r²SCAN+rVV10": -4.079, "PBEsol": -4.71, "RPBE": -3.678}, {"member": "Mn", "note": "Its own record lists a doubt, and the adatom is only metastable on the surface. A rearranged structure has an adsorption energy of -3.38 eV in r²SCAN+rVV10.", "r²SCAN+rVV10": -3.191, "PBEsol": -3.471, "RPBE": -2.537}, {"member": "Co", "note": "Its own record lists a doubt, and the adatom is only metastable on the surface.", "r²SCAN+rVV10": -3.811, "PBEsol": -4.149, "RPBE": -3.019}, {"member": "Ni", "note": "Its own record lists a doubt, and the adatom is only metastable on the surface. A rearranged structure has an adsorption energy of -3.99 eV in r²SCAN+rVV10.", "r²SCAN+rVV10": -3.827, "PBEsol": -4.453, "RPBE": -3.282}, {"member": "Cu", "r²SCAN+rVV10": -3.773, "PBEsol": -3.73, "RPBE": -2.806}, {"member": "Mo", "note": "Its own record lists a doubt, and the adatom is only metastable on the surface. A rearranged structure has an adsorption energy of -3.58 eV in r²SCAN+rVV10.", "r²SCAN+rVV10": -3.121, "PBEsol": -3.739, "RPBE": -2.648}, {"member": "Ru", "note": "Its own record lists a doubt, and the adatom is only metastable on the surface. A rearranged structure has an adsorption energy of -4.72 eV in r²SCAN+rVV10.", "r²SCAN+rVV10": -4.45, "PBEsol": -5.09, "RPBE": -3.703}, {"member": "Ag", "r²SCAN+rVV10": -3.157, "PBEsol": -3.099, "RPBE": -2.158}, {"member": "Ta", "note": "Its own record lists a doubt, and the adatom is only metastable on the surface. A rearranged structure has an adsorption energy of -6.36 eV in r²SCAN+rVV10.", "r²SCAN+rVV10": -5.351, "PBEsol": -5.991, "RPBE": -4.535}, {"member": "W", "note": "Its own record lists a doubt, and the adatom is only metastable on the surface. A rearranged structure has an adsorption energy of -5.07 eV in r²SCAN+rVV10.", "r²SCAN+rVV10": -4.124, "PBEsol": -4.892, "RPBE": -3.598}, {"member": "Ir", "note": "Its own record lists a doubt, and the adatom is only metastable on the surface. A rearranged structure has an adsorption energy of -6.27 eV in r²SCAN+rVV10.", "r²SCAN+rVV10": -5.571, "PBEsol": -6.305, "RPBE": -4.788}, {"member": "Pt", "note": "Its own record lists a doubt, and the adatom is only metastable on the surface. A rearranged structure has an adsorption energy of -6.22 eV in r²SCAN+rVV10.", "r²SCAN+rVV10": -5.842, "PBEsol": -6.043, "RPBE": -4.756}, {"member": "Au", "r²SCAN+rVV10": -4.093, "PBEsol": -3.986, "RPBE": -2.909}], "agreement": {"margin": 0.02, "all methods": {"on_each_member's_sign": {"agree": 14, "disagree": 0}, "on_each_pair's_order": {"agree": 78, "disagree": 8, "too_close_to_tell": 5}}, "PBEsol against r²SCAN+rVV10": {"on_each_member's_sign": {"agree": 14, "disagree": 0}, "on_each_pair's_order": {"agree": 79, "disagree": 7, "too_close_to_tell": 5}, "mean_difference": -0.382, "mean_absolute_difference_as_percent_of_the_mean_size": 9.9, "mean_absolute_difference_in_changes_between_members_as_percent_of_their_mean_size": 38.0}, "RPBE against r²SCAN+rVV10": {"on_each_member's_sign": {"agree": 14, "disagree": 0}, "on_each_pair's_order": {"agree": 80, "disagree": 7, "too_close_to_tell": 4}, "mean_difference": 0.767, "mean_absolute_difference_as_percent_of_the_mean_size": 18.3, "mean_absolute_difference_in_changes_between_members_as_percent_of_their_mean_size": 28.4}}}]}